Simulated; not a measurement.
{"formula": "Na2SrMg(PO4)2", "space_group": "C2/c", "property": "Seebeck coefficient against doping and temperature", "of": {"carriers": "electrons"}, "method": {"name": "Boltzmann equation at a constant relaxation time, on HSE06's bands with spin–orbit coupling, as our own script fitted them to its levels and r²SCAN's", "program": "The DFT code and BoltzTraP2 26.3.1", "known_error": "In our only tests with gaps over 1 eV in r²SCAN, on three oxides and TiCoSb, whose gaps reach 2.2 eV, it fell short of all 14 measured coefficients, typically by a third. Our checks add no k-points between the lines that a note describes, so a value can occasionally be off by several times what they show, above all where many bands cross near an edge, as in a supercell."}, "notes": ["Each mass is that of one parabolic band with as many electrons and the same conductivity or Seebeck coefficient.", "The values without an axis are for grains of all orientations side by side. In so low a symmetry the axes are the conductivity's principal ones, which are found anew at each doping and temperature.", "While one sign of carrier conducts, the coefficient depends on how the relaxation time changes with energy, and not on its length. The second set of values has scattering in proportion to the density of states, which in doped crystals missed measurements by more, nearly always falling short, and sometimes had the wrong sign.", "The highest power factor is sought among the dopings of 10¹⁷ to 10²¹ per cm³ that give the coefficient the carriers' own sign, and leave the Fermi level within 0.5 eV of the gap.", "Doping only moves the Fermi level in the static crystal's bands, which is crude at 10²¹ per cm³. Phonon drag and polarons are left out, and whether the crystal can be so doped or so heated isn't calculated.", "The remaining notes are on the crystal's structure and ground state.", "The gap in r²SCAN is typically 20 to 30% too narrow, by our tests."], "caution": "Some of these results are doubtful; see the notes after them.", "values": {"net_doping_per_cm3": [1e+18, 1e+19, 1e+20, 1e+21], "seebeck_coefficient_microvolt_per_K": {"300 K": [-395, -205, -64, null], "600 K": [-485, -290, -118, null], "900 K": [-539, -342, -159, null]}, "seebeck_coefficient_with_scattering_by_density_of_states_microvolt_per_K": {"300 K": [-352, -166, -42, null], "600 K": [-439, -246, -84, null], "900 K": [-491, -295, -119, null]}, "seebeck_coefficient_by_axis_microvolt_per_K": {"best conducting": {"300 K": [-395, -205, -65, null], "600 K": [-486, -290, -119, null], "900 K": [-539, -343, -160, null]}, "second": {"300 K": [-395, -205, -64, null], "600 K": [-485, -290, -118, null], "900 K": [-538, -342, -159, null]}, "third": {"300 K": [-395, -205, -64, null], "600 K": [-485, -290, -118, null], "900 K": [-538, -342, -159, null]}}, "conductivity_over_relaxation_time_1e18_per_ohm_m_s": {"300 K": [0.06, 0.59, 5.8, null], "600 K": [0.059, 0.58, 5.7, null], "900 K": [0.057, 0.57, 5.6, null]}, "conductivity_over_relaxation_time_by_axis_1e18_per_ohm_m_s": {"best conducting": {"300 K": [0.062, 0.61, 6.0, null], "600 K": [0.06, 0.6, 5.9, null], "900 K": [0.059, 0.59, 5.8, null]}, "second": {"300 K": [0.059, 0.59, 5.7, null], "600 K": [0.058, 0.58, 5.6, null], "900 K": [0.057, 0.56, 5.5, null]}, "third": {"300 K": [0.059, 0.58, 5.7, null], "600 K": [0.058, 0.57, 5.6, null], "900 K": [0.056, 0.56, 5.5, null]}}, "fermi_level_above_the_conduction_band_bottom_eV": {"300 K": [-0.05, 0.02, 0.16, null], "600 K": [-0.16, -0.04, 0.15, null], "900 K": [-0.29, -0.11, 0.12, null]}, "conductivity_mass_in_electron_masses": {"300 K": [0.47, 0.47, 0.49, null], "600 K": [0.48, 0.48, 0.49, null], "900 K": [0.49, 0.49, 0.5, null]}, "seebeck_mass_in_electron_masses": {"300 K": [0.47, 0.47, 0.47, null], "600 K": [0.47, 0.47, 0.48, null], "900 K": [0.47, 0.47, 0.48, null]}, "highest_power_factor_over_relaxation_time_1e10_W_per_m_K2_s": {"300 K": 2.8, "600 K": 8.0, "900 K": 15}, "doping_at_that_power_factor_per_cm3": {"300 K": 3e+19, "600 K": 8e+19, "900 K": 2e+20}, "seebeck_coefficient_at_that_power_factor_microvolt_per_K": {"300 K": -128, "600 K": -130, "900 K": -131}, "gap_of_these_bands_eV": 7.12}, "structure": {"cell": {"a": 9.068, "b": 5.297, "c": 13.475, "beta": 89.94}, "sites": [["Na", "8f", 0.1674, 0.4767, 0.4111], ["Sr", "4e", 0, 0.9408, 0.25], ["Mg", "4a", 0, 0, 0], ["P", "8f", 0.1672, 0.4798, 0.1328], ["O", "8f", 0.0711, 0.2464, 0.1093], ["O", "8f", 0.1012, 0.2878, 0.5788], ["O", "8f", 0.1726, 0.4674, 0.7437], ["O", "8f", 0.1764, 0.065, 0.909]], "relaxed_in": "r²SCAN", "starting_structure": "a calculated one from the Open Quantum Materials Database"}, "ground_state": {"method": "r²SCAN", "program": "dft", "energy_above_hull_meV_per_atom": 0, "magnetic_order": "none"}, "notes_on_the_results": {"notes": ["The bands are r²SCAN's, corrected by a fit to HSE06's own levels at 36 k-points. Near the edges the fit misses a point that is left out of it by about 2 meV, on average.", "The bands have a gap of 7.12 eV, against a gap of 6.07 eV in r²SCAN with spin–orbit coupling.", "The sums count the calculated bands' states within 1.2 eV of the band edges, with BoltzTraP2's limit on the Fermi function's argument (fd._FD_XMAX) set to 60. For the second set, our script finds the mean squared velocity at each energy in bins of 0.005 meV, on up to eight randomly shifted k-meshes.", "BoltzTraP2 interpolated the bands from 871 k-points that symmetry leaves distinct, and misses further points near the edges by about 1 meV. The crystal's lattice planes lie up to 13.5 Å apart, so each k-point near a band edge was put on a line of 16 across the zone, at right angles to those planes. As a check, the sums were repeated with lines of half as many, and with a Fourier series that is smoother from one line to the next, each time with other random shifts. That changes the given tables of Seebeck coefficients and conductivities by 2% or less, with a coefficient's size taken as at least 86 μV/K and at most 500.", "A null Seebeck coefficient at one doping is where the Fermi level would lie over 0.5 eV beyond the gap, which wasn't calculated."]}, "run_times": {"this_property": ["r²SCAN+SOC single point with band energies, 6 runs (28 atoms, 32 k-points): from 13 s (bands at 7 k-points) to 79 s (bands at 58 k-points) on 16 vCPUs, summing to 4.5 min.", "Gaussian-process model of a hybrid's correction to the bands, 3 runs: 2 s each on 4 vCPUs (AMD EPYC), summing to 6 s.", "HSE06+SOC single point with band energies, 3 runs (28 atoms, 12 k-points, light settings): from 2.0 min (bands at 9 k-points) to 3.1 min (bands at 12 k-points) on 32 vCPUs (Intel Xeon), summing to 7.6 min.", "r²SCAN+SOC single point with band energies, 9 runs (28 atoms, 32 k-points): from 58 s to 4.7 min (both of those: bands at 75 k-points) on 16 vCPUs (Intel Xeon), summing to 19 min.", "BoltzTraP2, band interpolation and Boltzmann transport, 3 runs (28 atoms, 14 bands): from 26 s (443 irreducible k-points) to 40 s (871 irreducible k-points) on 4 vCPUs (AMD EPYC), summing to 1.7 min.", "Together these used 11 vCPU-hours."]}}